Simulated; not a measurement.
{"formula": "Ba2SrWO6", "space_group": "C2/m", "property": "electric field gradients and quadrupole couplings", "method": {"name": "r²SCAN", "program": "dft", "known_error": "In our tests on 74 crystals, 83 quadrupole couplings of various elements lay typically 10% from the measured ones, and within 25% four times in five, though small ones can be far off."}, "notes": ["The gradients are for atoms at rest. Vzz is the tensor's principal value of largest size. A coupling is the size of eQVzz/h, for the isotope's tabulated quadrupole moment Q (Stone, IAEA, INDC(NDS)-0833, 2021). A site's number counts its element's sites in the structure's order.", "Spin–orbit coupling is left out, which can move the gradients at and beside W. In our tests it moved some heavy elements' by next to nothing, and Bi's in Bi₂Se₃ by over half.", "We haven't compared a gradient at W with measurement, so the known error doesn't cover it.", "The remaining notes are on the crystal's structure and ground state.", "In a wide-gap oxide of Ti, V, Nb, Ta, Mo or W, the gap in r²SCAN is typically 0 to 15% below the measured edge of absorption, by our tests."], "caution": "Some of these results are doubtful; see the notes after them.", "values": {"sites": {"Ba": {"Vzz_1e21_V_per_m2": -6.19, "asymmetry": 0.79, "isotope": "137Ba", "quadrupole_coupling_size_MHz": 35.3, "highest_NQR_line_MHz": 19.4}, "Sr": {"Vzz_1e21_V_per_m2": -2.62, "asymmetry": 0.58, "isotope": "87Sr", "quadrupole_coupling_size_MHz": 19.3, "highest_NQR_line_MHz": 3.13}, "W": {"Vzz_1e21_V_per_m2": 1.71, "asymmetry": 0.86}, "O1": {"Vzz_1e21_V_per_m2": -0.9, "asymmetry": 0.56, "Vzz_axis": "at 67° to its shortest bond (to W)", "isotope": "17O", "quadrupole_coupling_size_MHz": 0.556, "highest_NQR_line_MHz": 0.158}, "O2": {"Vzz_1e21_V_per_m2": -0.54, "asymmetry": 0.83, "Vzz_axis": "at 47° to its shortest bond (to W)", "isotope": "17O", "quadrupole_coupling_size_MHz": 0.332, "highest_NQR_line_MHz": 0.09}}}, "structure": {"cell": {"a": 10.444, "b": 6.035, "c": 6.139, "beta": 125.03}, "sites": [["Ba", "4i", 0.2476, 0, 0.7408], ["Sr", "2a", 0, 0, 0], ["W", "2d", 0, 0.5, 0.5], ["O", "4i", 0.2815, 0, 0.2091], ["O", "8j", 0.0403, 0.2748, 0.3232]], "relaxed_in": "r²SCAN", "starting_structure": "a calculated one from the Materials Project"}, "ground_state": {"method": "r²SCAN", "program": "dft", "energy_above_hull_meV_per_atom": 0, "magnetic_order": "none"}, "notes_on_the_results": {"notes": ["By Löwdin's projections, O1's p orbital along the axis of Vzz holds 1.66 electrons, and the two across it 1.64 each on average; O2's p orbital along the axis of Vzz holds 1.66 electrons, and the two across it 1.65 each on average. These counts move charge from anions to cations, so they compare only between sites with like neighbours, and to about 0.03 electron. In our tests an imbalance of under 0.2 electron followed the gradient poorly.", "Where the asymmetry is near 1, Vzz's sign and axis say little."]}, "run_times": {"this_property": ["r²SCAN single point with electric field gradients (10 atoms, 6×6×6 k-mesh): 7 s on 4 vCPUs (AMD EPYC).", "r²SCAN single point (10 atoms, 6×6×6 k-mesh): 9 s on 4 vCPUs (AMD EPYC).", "Together these used 64 vCPU-seconds."]}}